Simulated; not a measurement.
{"formula": "TlZnPdF6", "space_group": "Imma", "property": "refractive index and optical absorption", "method": {"name": "r²SCAN by independent particles, moved to HSE06's gap, without excitons, local fields, phonons or spin–orbit coupling", "program": "dft", "known_error": "We have no test on magnets, and in our tests on 54 other crystals with direct gaps over 1.2 eV, it missed the refractive index measured below the gap by 3% on average."}, "notes": ["Spin–orbit coupling, which is left out, may change the gap and this spectrum.", "The onsets share the error of HSE06's gap. In our one test on a magnet of a 4d or 5d metal HSE06's gap was about 2 eV wider than the measured one, and in 44 magnetic insulators of 3d metals it missed by 0.7 eV on average.", "Coordinates of k are in the reciprocal axes of the conventional cell.", "The remaining notes are on the crystal's structure and ground state.", "r²SCAN can choose the wrong magnetic order, or give one to a crystal that really has none."], "caution": "Some of these results are doubtful; see the notes after them.", "structure": {"cell": {"a": 7.154, "b": 7.859, "c": 10.248}, "sites": [["Tl", "4e", 0, 0.25, 0.5939], ["Zn", "4c", 0.25, 0.25, 0.25], ["Pd", "4a", 0, 0, 0], ["F", "4e", 0, 0.25, 0.3245], ["F", "4e", 0, 0.25, 0.9157], ["F", "16j", 0.2022, 0.0587, 0.1207]], "relaxed_in": "r²SCAN", "starting_structure": "a calculated one from the Alexandria database"}, "values": {"refractive_index_at_long_wavelengths": 1.79, "electronic_permittivity": 3.19, "refractive_index_at_589_nm": 1.88, "refractive_index_at_589_nm_by_polarisation": {"along a": 1.78, "along b": 2.09, "along c": 1.76}, "birefringence_at_long_wavelengths": 0.184, "birefringence_at_589_nm": 0.329, "abbe_number": null, "onset_of_direct_absorption_at_1_per_μm_eV": 3.17, "onset_above_band_gap_eV": 0.47, "onset_of_direct_absorption_at_10_per_μm_eV": 3.2, "direct_absorption_at_589_nm_per_μm": 0, "efficiency_of_an_ideal_solar_cell_0.5_μm_thick_by_direct_absorption_percent": 3.6}, "ground_state": {"method": "r²SCAN", "program": "dft", "energy_above_hull_meV_per_atom": 52, "magnetic_order": "antiferromagnetic"}, "notes_on_the_results": {"notes": ["Every transition is moved up by 1.74 eV, which makes the least direct gap 2.70 eV, as in HSE06. That is also its band gap, to within 0.02 eV.", "The transition across r²SCAN's least direct gap, at a point near k = (0.37, 0.5, 0.49), is forbidden or nearly so: its Kane energy 2|p|²/m is under 0.01 eV. No transition at that point up to 3.0 eV higher has a mean Kane energy of 1 eV.", "Direct absorption that is under 1 per μm, but can still matter in a thick piece, begins at the least direct gap of 2.70 eV.", "Some polarisation reaches 1 per μm at 2.74 eV, but from 2.78 to 3.16 eV none does, and only at 3.20 eV do they all. By axis, it is first reached at 3.20 eV along a, 2.74 eV along b and 3.20 eV along c. In between, the strongest absorption falls back to 0.01 per μm, at 3.13 eV.", "Up to 10 eV, the mean ε₂, smoothed by 0.1 eV, has 6 peaks, of which the lowest in energy and the most prominent are 4.9 at 3.3 eV, 1.4 at 4.7 eV, 2.6 at 6.6 eV and 3.2 at 9.0 eV.", "The mean index rises by 0.1118 from 656 to 486 nm, for an Abbe number of 7.9, which doesn't count, since the crystal absorbs at or near those wavelengths.", "Sunlight (AM1.5G) offers 4.1 mA/cm² above the band gap of 2.69 eV, of which a film 500 nm thick on a mirror, with no reflection at its front, absorbs 1.6. With only the radiative loss of a perfect absorber with that gap, a film's efficiency would be 3.6%. That is as uncertain as the absorption near the edge.", "The shift exceeds the gap that it corrects, so the strength of the absorption near the edge is uncertain. Where that absorption is strong, the index is uncertain too, even at long wavelengths. In a magnet one shift for all transitions is crude, and those within an ion's own shell, which colour many such crystals, are missing. With Tl, spin–orbit coupling could lower the edge by anything from almost nothing to about 1.2 eV, and no value from this spectrum is corrected for that. If p, d or f levels of Tl form a band edge, spin–orbit coupling mixes them, which can brighten a weak or forbidden transition, though not one that parity forbids, and can shrink the spread between polarisations.", "A weaker band lies below the main absorption, and the onset at 1 per μm may be either's.", "The remaining notes are on the crystal's structure and ground state.", "Without a U, the gap in r²SCAN of a compound with moments on an open d shell can be several times too narrow."]}, "run_times": {"this_property": ["HSE06 single point with band energies (18 atoms, 3×3×3 k-mesh, bands at 8 k-points, spin-polarised): 57 s on 16 vCPUs (Intel Xeon).", "r²SCAN single point with independent-particle optics (18 atoms, 144 k-points, 72-point k-mesh for the optics, 155 bands, k·p interpolation between the k-points, spin-polarised): 1.7 min on 16 vCPUs (Intel Xeon).", "r²SCAN single point with independent-particle optics (18 atoms, 144 k-points, 1 k-point for the optics, 35 empty bands, spin-polarised): 45 s on 16 vCPUs (Intel Xeon).", "Together these used 54 vCPU-minutes."]}}